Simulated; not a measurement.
{"formula": "CaCuSb", "space_group": "P6_3/mmc", "property": "Seebeck coefficient against doping and temperature", "of": {"carriers": "electrons"}, "method": {"name": "Boltzmann equation at a constant relaxation time, on r²SCAN's bands with spin–orbit coupling", "program": "The DFT code and BoltzTraP2 26.3.1", "known_error": "In our tests on six undoped semimetals at 300 K, it had the wrong sign in four, and missed the measured coefficients by 9 to 177 μV/K. In later tests with the DFT code on ScAs and WSi₂, whose bands overlap by over 1 eV, it had the right signs, and missed their small coefficients by up to 7 μV/K. Our only test on a doped crystal whose bands overlap by over 0.1 eV in r²SCAN was Cu₃SbSe₄, which is really a semiconductor, and there it missed measured coefficients by up to 340 μV/K. Our checks add no k-points between the lines that a note describes, so a value can occasionally be off by several times what they show, above all where many bands cross near an edge, as in a supercell."}, "notes": ["Each mass is that of one parabolic band with as many electrons and the same conductivity or Seebeck coefficient. Those are of the electrons alone, and count the undoped crystal's own among them.", "The values without an axis are for grains of all orientations side by side.", "While one sign of carrier conducts, the coefficient depends on how the relaxation time changes with energy, and not on its length. The second set of values has scattering in proportion to the density of states, which in doped crystals missed measurements by more, nearly always falling short, and sometimes had the wrong sign. Among undoped semimetals it had the measured sign in CoSi, NbP, NbAs, TaAs and ScAs, but on r²SCAN's bands not in Fe₂VAl.", "Doping only moves the Fermi level in the static crystal's bands, which is crude at 10²¹ per cm³. Phonon drag and polarons are left out, and whether the crystal can be so doped or so heated isn't calculated."], "caution": "Some of these results are doubtful; see the notes after them.", "values": {"net_doping_per_cm3": [1e+18, 1e+19, 1e+20, 1e+21], "seebeck_coefficient_microvolt_per_K": {"300 K": [-44, -59, -129, -88], "600 K": [-26, -36, -115, -144], "900 K": [-11, -17, -75, -167]}, "seebeck_coefficient_with_scattering_by_density_of_states_microvolt_per_K": {"300 K": [51, 59, 109, -5], "600 K": [36, 38, 61, 85], "900 K": [39, 40, 50, 88]}, "seebeck_coefficient_by_axis_microvolt_per_K": {"a": {"300 K": [-33, -48, -118, -85], "600 K": [-11, -21, -96, -135], "900 K": [8, 2, -50, -155]}, "c": {"300 K": [-118, -138, -180, -100], "600 K": [-124, -138, -212, -172], "900 K": [-133, -141, -199, -203]}}, "conductivity_over_relaxation_time_1e18_per_ohm_m_s": {"300 K": [5.9, 6.0, 9.0, 45], "600 K": [9.9, 10, 11, 43], "900 K": [16, 16, 16, 42]}, "conductivity_over_relaxation_time_by_axis_1e18_per_ohm_m_s": {"a": {"300 K": [7.7, 7.9, 11, 53], "600 K": [13, 13, 14, 49], "900 K": [20, 20, 20, 47]}, "c": {"300 K": [2.1, 2.3, 4.7, 29], "600 K": [3.8, 3.9, 5.7, 31], "900 K": [6.3, 6.4, 7.8, 32]}}, "undoped_seebeck_coefficient_microvolt_per_K": {"300 K": -42, "600 K": -25, "900 K": -10}, "undoped_seebeck_coefficient_with_scattering_by_density_of_states_microvolt_per_K": {"300 K": 50, "600 K": 36, "900 K": 39}, "undoped_seebeck_coefficient_by_axis_microvolt_per_K": {"a": {"300 K": -32, "600 K": -10, "900 K": 8}, "c": {"300 K": -116, "600 K": -123, "900 K": -132}}, "undoped_conductivity_over_relaxation_time_1e18_per_ohm_m_s": {"300 K": 5.8, "600 K": 9.9, "900 K": 16}, "undoped_conductivity_over_relaxation_time_by_axis_1e18_per_ohm_m_s": {"a": {"300 K": 7.7, "600 K": 13, "900 K": 20}, "c": {"300 K": 2.1, "600 K": 3.8, "900 K": 6.3}}, "undoped_carriers_of_each_sign_per_cm3": {"300 K": 2.7e+19, "600 K": 5.4e+19, "900 K": 9.6e+19}, "fermi_level_above_the_conduction_band_bottom_eV": {"300 K": [-0.04, -0.03, 0.01, 0.11], "600 K": [-0.1, -0.09, -0.05, 0.08], "900 K": [-0.16, -0.16, -0.11, 0.05]}, "conductivity_mass_in_electron_masses": {"300 K": [0.54, 0.54, 0.56, 0.64], "600 K": [0.63, 0.63, 0.64, 0.69], "900 K": [0.7, 0.7, 0.7, 0.74]}, "seebeck_mass_in_electron_masses": {"300 K": [3.0, 3.0, 3.0, 3.3], "600 K": [3.2, 3.2, 3.2, 3.3], "900 K": [3.1, 3.1, 3.1, 3.1]}, "highest_power_factor_over_relaxation_time_1e10_W_per_m_K2_s": {"300 K": 35, "600 K": 89, "900 K": 120}, "doping_at_that_power_factor_per_cm3": {"300 K": 8e+20, "600 K": 1e+21, "900 K": 1e+21}, "seebeck_coefficient_at_that_power_factor_microvolt_per_K": {"300 K": -96, "600 K": -144, "900 K": -167}, "with_a_coefficient_of_at_least_100_microvolt_per_K": {"highest_power_factor_over_relaxation_time_1e10_W_per_m_K2_s": {"300 K": 35}, "doping_at_that_power_factor_per_cm3": {"300 K": 7e+20}, "seebeck_coefficient_at_that_power_factor_microvolt_per_K": {"300 K": -101}}, "overlap_of_these_bands_eV": 0.15}, "structure": {"cell": {"a": 4.432, "c": 8.241}, "sites": [["Ca", "2a", 0, 0, 0], ["Cu", "2c", "1/3", "2/3", 0.25], ["Sb", "2d", "1/3", "2/3", 0.75]], "relaxed_in": "r²SCAN", "starting_structure": "a measured one from the Crystallography Open Database"}, "ground_state": {"method": "r²SCAN", "program": "dft", "energy_above_hull_meV_per_atom": 0, "magnetic_order": "none"}, "notes_on_the_results": {"notes": ["The undoped crystal's own electrons and holes change the coefficient by 10 μV/K or more up to 10²⁰ per cm³ at 300 K, up to 10²¹ at 600 K and up to 10²¹ at 900 K, and the second set's often at heavier doping and lower temperature too. Those values hang on the overlap, and on giving electrons and holes the same relaxation time. r²SCAN can close a real gap. HSE06 gives these bands a gap of 0.11 eV.", "The bands have an overlap of 0.15 eV, against a gap or overlap of under 0.05 eV without spin–orbit coupling. A narrow gap or an overlap can change much with the method, and these results with it.", "Within 0.3 eV of their bottom, the conduction bands have minima at M (3 valleys), at a point near k = (0.5, 0, 0.38) (6 valleys, 0.01 eV higher) and at a point near k = (0.5, 0, 0.27) (6 valleys, 0.08 eV higher). Here k is in the reciprocal axes of the conventional cell. Valleys with a barrier of under 15 meV between them count as one. Where two bands cross, the interpolation can make the crossing look like a valley.", "The sums count the calculated bands' states within 1.2 eV of the band edges, with BoltzTraP2's limit on the Fermi function's argument (fd._FD_XMAX) set to 60. For the second set, our script finds the mean squared velocity at each energy in bins of 0.005 meV, on up to eight randomly shifted k-meshes.", "BoltzTraP2 interpolated the bands from 2,527 k-points that symmetry leaves distinct, and misses further points near the edges by about 1 meV. The crystal's lattice planes lie up to 8.2 Å apart, so each k-point near a band edge was put on a line of 20 across the zone, at right angles to those planes. As a check, the sums were repeated with lines of half as many, and with a Fourier series that is smoother from one line to the next, and on a coarser mesh of the interpolated bands, each time with other random shifts. That changes the given tables of Seebeck coefficients and conductivities by 5% or less, with a coefficient's size taken as at least 86 μV/K and at most 500.", "If the real crystal has a gap, even HSE06 may leave it too narrow or closed, since the structure was relaxed without one, which can move the bonds that set it.", "The undoped values hang on the overlap, and the coefficient above all on the assumption that electrons and holes have the same relaxation time. At 300, 600 and 900 K the two sets disagree even in its sign, so the bands alone don't settle it.", "The highest power factor is sought among the dopings of 10¹⁷ to 10²¹ per cm³ that give the coefficient the carriers' own sign, and leave the Fermi level within 0.5 eV of the overlap. At 600 and 900 K it is still rising at one of those limits. At 300 K its coefficient is under 100 μV/K in size, so the carriers' own conduction of heat would leave a poor thermoelectric.", "The remaining notes are on the crystal's structure and ground state.", "The ground state's bands, in r²SCAN, touch or overlap only slightly, and that functional can close a real gap."]}, "run_times": {"this_property": ["r²SCAN+SOC single point with band energies, 4 runs (6 atoms, 500 k-points): from 15 s (bands at 36 k-points) to 31 s (bands at 249 k-points) on 16 vCPUs (AMD EPYC), summing to 97 s.", "r²SCAN+SOC single point with band energies, 8 runs (6 atoms, 500 k-points, bands at 247 k-points): 86 s to 3.8 min each on 4 vCPUs (Intel Xeon), summing to 25 min.", "BoltzTraP2, band interpolation and Boltzmann transport, 4 runs (6 atoms, 6 bands): from 93 s to 3.2 min (both of those: 2,527 irreducible k-points) on 4 vCPUs (AMD EPYC), summing to 11 min.", "BoltzTraP2, band interpolation and search for valleys (6 atoms, 6 bands, 557 irreducible k-points): 31 s on 4 vCPUs (Intel Xeon).", "Together these used 2.8 vCPU-hours."]}}